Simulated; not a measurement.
{"formula": "ZrMnSi", "space_group": "Pnma", "property": "plasma frequency and Fermi velocity", "method": {"name": "r²SCAN", "program": "The DFT code and BoltzTraP2 26.3.1", "known_error": "In our tests on 28 metals, its plasma frequencies missed the measured ones by 13% in the median and were mostly too high, most of all in the magnets Fe and FeSn, at 1.7 and 2.6 times the measured."}, "notes": ["BoltzTraP2 interpolated the bands from 1232 irreducible k-points. The sums over the Fermi surface are at 300 K, without spin–orbit coupling. The plasma frequency is Drude's, unscreened. All electrons are taken to have one mean free path λ, which isn't calculated. Correlations that make electrons heavier are left out.", "These are the figures of the magnetic order that is given, and can change much with that order.", "The remaining notes are on the crystal's structure and ground state.", "r²SCAN can give a metal moments that are too large, or that the real one lacks, and can choose the wrong order.", "r²SCAN's large moments on Mn made several metals' volumes over 5% too large in our tests."], "caution": "Some of these results are doubtful; see the notes after them.", "structure": {"cell": {"a": 6.555, "b": 3.859, "c": 7.702}, "sites": [["Zr", "4c", 0.0228, 0.25, 0.1773], ["Mn", "4c", 0.1458, 0.25, 0.5613], ["Si", "4c", 0.2712, 0.25, 0.8741]], "relaxed_in": "r²SCAN", "starting_structure": "a calculated one from the Materials Project"}, "values": {"plasma_frequency_eV": 1.28, "rms_fermi_velocity_1e5_m_per_s": 2.08, "resistivity_times_mean_free_path_1e-16_ohm_m2": 64.9, "lowest_plasma_frequency_eV": 1.09, "highest_plasma_frequency_eV": 1.53, "resistivity_times_mean_free_path_along_best_axis_1e-16_ohm_m2": 50.1, "resistivity_times_mean_free_path_along_worst_axis_1e-16_ohm_m2": 89.1}, "ground_state": {"method": "r²SCAN", "program": "dft", "energy_above_hull_meV_per_atom": 0, "magnetic_order": "antiferromagnetic"}, "notes_on_the_results": {"notes": ["The plasma frequency is 1.53 eV along a, 1.19 along b and 1.09 along c, with a root mean square of 1.28.", "The resistivity times λ is 50.1 × 10⁻¹⁶ Ω m² along a, 66.7 along b and 89.1 along c, with a harmonic mean of 64.9.", "In this method it has few carriers, whose number rests on a slight overlap of the bands, so these figures are only rough.", "The remaining notes are on the crystal's structure and ground state.", "Only estimates put some other structures of this formula higher, so one may still be lower. They rest partly on a stored DFT result in the DFT code's r²SCAN+rVV10, shifted by a fit to the scale of the DFT code's r²SCAN, and partly on a structure that a learned potential relaxed, and DFT didn't."]}, "run_times": {"this_property": ["r²SCAN single point with band energies, 8 runs (12 atoms, 480 k-points, spin-polarised): from 53 s (bands at 184 k-points) to 2.9 min (bands at 616 k-points) on 16 vCPUs, summing to 13 min.", "BoltzTraP2, band interpolation and Boltzmann transport, 4 runs (12 atoms, 12 bands): from 3 s (81 irreducible k-points) to 9 s (1,232 irreducible k-points) on 4 vCPUs (Intel Xeon), summing to 19 s.", "Together these used 3.5 vCPU-hours."]}}